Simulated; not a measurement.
{"material": "amorphous Y₀.₇Al₀.₃O₁.₅ on GaN", "family": "amorphous insulators on GaN and silicon carbide", "design": {"channel": "GaN", "host": "Y", "guest": "Al", "share": 0.3, "nitrogen": 0}, "what": "one cell of amorphous Y₀.₇Al₀.₃O₁.₅", "formula": "Al12Y28O60", "method": "Quenched from the melt with the learned potential PET-MAD, which also gave the vibrations, and relaxed with its cell in r²SCAN (our DFT code). The gap with vibrations is from one snapshot, so its difference from the gap at rest is noisy. A gap is at Γ. It passes over one filled level for every 20 anions, and up to as many empty ones that are spread over fewer than ten atoms. The optical permittivity is from r²SCAN in VASP.", "check_against_measurements": {"summary": "Barriers for holes were compared with 18 photoemission values from three groups, mostly of simple oxides on GaN. A change of insulator within one group's values was 0.63 eV off, against 1.03 eV for predicting no change, but among the metal oxides alone it was hardly better than predicting no change. Barriers for electrons failed the same check (1.6 eV off, no better than no change), and oxynitrides, the interface's own dipole and the other properties are unchecked.", "properties": {"barrier for holes": {"bar": "missed, with an error in a change of 0.63 eV, where 0.5 was allowed and predicting no change gives 1.03", "least_change_taken_as_resolved": "0.65 eV"}}, "failed": {"barrier for electrons": "an error in a change of 1.63 eV, against a bar of 0.50 and 1.60 for predicting no change"}}, "known_limit": "Against 12 measured cases on GaN and SiC, ten of this method's conduction edges were within about 0.8 eV, as often high as low. MgO's was about 3 eV too low, and that of an oxide of Al and Ti 1.5 eV too high. So a change in the barrier for electrons between insulators was no better than predicting none.", "caveats": ["By our own rule, a cell is partly crystallised if its cations' strongest Bragg peak is over half a perfect crystal's. Glassy ones have 0.15 to 0.4 of it, and some lie between.", "The hybrid's gaps of these glasses can miss those of real films by about 2 eV either way. Silica's is 9.9 eV against a measured 8.9 (Afanas'ev and Stesmans, 2000), and MgO's barriers on GaN are 2.3 eV for holes and 0.1 for electrons, against a measured 1.2 and 2.8 (Supardan and colleagues, 2019)."], "quench_ps": 13.8, "partly_crystallised": false, "density_g_cm3": 4.555, "optical_permittivity_zz": 3.528, "gap_ev": {"r2scan": 4.395, "hse06": 5.386, "dielectric_dependent_pbe0": 6.427, "dielectric_dependent_pbe0_with_vibrations": 6.137}, "cations": {"Al": {"anions_around": 4.5, "median_bond_angstrom": 1.8}, "Y": {"anions_around": 6.357, "median_bond_angstrom": 2.294}}, "largest_force_left_ev_angstrom": 0.051, "structure_from_learned_potential": {"lattice_angstrom": [[11.156, 0.0, 0.0], [0.0, 11.156, 0.0], [0.0, 0.0, 11.156]], "sites_fractional": [["Al", 0.5335, 0.8007, 0.1227], ["Al", 0.2405, 0.8837, 0.9442], ["Al", 0.0154, 0.9689, 0.7887], ["Y", 0.7818, 0.6492, 0.9513], ["Y", 0.2218, 0.4412, 0.6374], ["O", 0.0619, 0.8497, 0.6986], ["O", 0.6655, 0.0154, 0.953], ["Y", 0.3927, 0.6449, 0.4954], ["O", 0.2892, 0.9381, 0.0838], ["O", 0.474, 0.3512, 0.9228], ["O", 0.2854, 0.0386, 0.6011], ["O", 0.8578, 0.9989, 0.7803], ["O", 0.5941, 0.5761, 0.8662], ["Al", 0.8087, 0.8508, 0.4468], ["O", 0.6307, 0.2374, 0.7453], ["O", 0.979, 0.6336, 0.8597], ["O", 0.4098, 0.4411, 0.534], ["O", 0.8041, 0.8356, 0.9944], ["Y", 0.4107, 0.6748, 0.8597], ["O", 0.7976, 0.8396, 0.2867], ["Y", 0.8991, 0.1222, 0.353], ["O", 0.0998, 0.9568, 0.9262], ["Al", 0.5633, 0.4668, 0.9895], ["O", 0.6315, 0.6726, 0.1401], ["Y", 0.7112, 0.0942, 0.6395], ["O", 0.8515, 0.2238, 0.5535], ["Y", 0.9405, 0.6917, 0.676], ["Y", 0.4425, 0.9211, 0.6224], ["O", 0.3742, 0.0779, 0.3183], ["O", 0.4704, 0.713, 0.6657], ["O", 0.1575, 0.1559, 0.1895], ["O", 0.0541, 0.3702, 0.7211], ["O", 0.7747, 0.7642, 0.7756], ["Y", 0.6121, 0.2089, 0.9413], ["O", 0.9174, 0.2634, 0.0054], ["Y", 0.8041, 0.3406, 0.1569], ["Y", 0.0432, 0.2092, 0.5989], ["Y", 0.7509, 0.9714, 0.1295], ["O", 0.5328, 0.082, 0.5327], ["O", 0.3307, 0.34, 0.1768], ["Y", 0.322, 0.8865, 0.2764], ["O", 0.1844, 0.3007, 0.4837], ["O", 0.0491, 0.0639, 0.4641], ["O", 0.0525, 0.7065, 0.0888], ["O", 0.5653, 0.9313, 0.2037], ["Y", 0.1479, 0.3198, 0.2883], ["Y", 0.7333, 0.6359, 0.3145], ["Y", 0.0486, 0.1263, 0.0392], ["O", 0.2209, 0.2202, 0.959], ["O", 0.3396, 0.2669, 0.6876], ["Y", 0.3599, 0.1945, 0.4974], ["O", 0.7203, 0.7271, 0.499], ["O", 0.8807, 0.5126, 0.0726], ["Al", 0.4906, 0.5874, 0.1865], ["O", 0.3533, 0.9143, 0.8234], ["O", 0.7627, 0.0, 0.4661], ["O", 0.958, 0.5474, 0.5372], ["O", 0.1105, 0.4963, 0.9991], ["O", 0.5271, 0.1938, 0.1422], ["Y", 0.989, 0.8306, 0.2197], ["Y", 0.8178, 0.4194, 0.5608], ["Y", 0.0682, 0.6284, 0.4069], ["O", 0.7417, 0.1494, 0.2328], ["O", 0.2296, 0.7292, 0.9182], ["O", 0.5153, 0.8195, 0.9689], ["O", 0.4416, 0.0988, 0.9233], ["Al", 0.012, 0.5622, 0.15], ["Y", 0.9442, 0.4188, 0.8796], ["Y", 0.1378, 0.9078, 0.5235], ["Y", 0.288, 0.4092, 0.9815], ["O", 0.5142, 0.5682, 0.35], ["O", 0.7222, 0.4469, 0.3791], ["O", 0.9513, 0.2961, 0.2849], ["O", 0.4267, 0.5583, 0.0362], ["O", 0.5137, 0.2962, 0.3697], ["O", 0.7021, 0.3836, 0.982], ["O", 0.8151, 0.5195, 0.7402], ["O", 0.3267, 0.5026, 0.7963], ["O", 0.9234, 0.6377, 0.2691], ["Y", 0.3389, 0.1322, 0.1081], ["Al", 0.1017, 0.6499, 0.9527], ["Al", 0.5618, 0.4371, 0.4378], ["Y", 0.5753, 0.0898, 0.3295], ["O", 0.3586, 0.8361, 0.4678], ["O", 0.5685, 0.4434, 0.1597], ["O", 0.0845, 0.1036, 0.7487], ["O", 0.6243, 0.47, 0.5863], ["O", 0.2101, 0.6155, 0.5429], ["O", 0.1468, 0.818, 0.3351], ["Al", 0.7494, 0.9074, 0.8533], ["Al", 0.5106, 0.9595, 0.892], ["O", 0.9418, 0.0138, 0.1725], ["Al", 0.4827, 0.3241, 0.2149], ["Y", 0.6564, 0.6455, 0.6767], ["Y", 0.4964, 0.3824, 0.7228], ["Y", 0.2785, 0.12, 0.7964], ["O", 0.1182, 0.5091, 0.2557], ["O", 0.6029, 0.9424, 0.7542], ["O", 0.4162, 0.7306, 0.2051], ["O", 0.9562, 0.8028, 0.4842]]}, "structure_after_r2scan": {"lattice_angstrom": [[11.119, -0.075, 0.223], [-0.075, 11.476, 0.099], [0.223, 0.099, 10.787]], "sites_fractional": [["Al", 0.5441, 0.7969, 0.1272], ["Al", 0.2367, 0.8797, 0.9454], ["Al", 0.0142, 0.9644, 0.7982], ["Y", 0.7844, 0.6568, 0.9532], ["Y", 0.2222, 0.4354, 0.6377], ["O", 0.0625, 0.8541, 0.6998], ["O", 0.6635, 0.0151, 0.953], ["Y", 0.3927, 0.6465, 0.4966], ["O", 0.2835, 0.9403, 0.0851], ["O", 0.4765, 0.3501, 0.9286], ["O", 0.2797, 0.0375, 0.6068], ["O", 0.8585, 0.9966, 0.7753], ["O", 0.601, 0.576, 0.8722], ["Al", 0.8094, 0.8536, 0.4392], ["O", 0.6245, 0.2306, 0.7434], ["O", 0.9799, 0.6333, 0.8496], ["O", 0.4132, 0.4522, 0.5398], ["O", 0.8034, 0.8392, 0.9923], ["Y", 0.417, 0.6674, 0.8669], ["O", 0.8047, 0.8381, 0.2752], ["Y", 0.9081, 0.1222, 0.3483], ["O", 0.0903, 0.941, 0.9409], ["Al", 0.5704, 0.4608, 0.9887], ["O", 0.6386, 0.6708, 0.1367], ["Y", 0.7078, 0.092, 0.6364], ["O", 0.8512, 0.2204, 0.5587], ["Y", 0.9384, 0.6971, 0.6653], ["Y", 0.4377, 0.9175, 0.625], ["O", 0.3693, 0.0715, 0.3196], ["O", 0.4735, 0.7116, 0.6669], ["O", 0.1415, 0.1646, 0.1945], ["O", 0.0393, 0.3712, 0.7134], ["O", 0.7711, 0.7641, 0.7715], ["Y", 0.6128, 0.2063, 0.9459], ["O", 0.9211, 0.2717, 0.0129], ["Y", 0.7968, 0.3457, 0.1714], ["Y", 0.0369, 0.2022, 0.6152], ["Y", 0.7558, 0.9746, 0.1296], ["O", 0.5282, 0.0769, 0.5321], ["O", 0.3282, 0.3352, 0.1877], ["Y", 0.3308, 0.8824, 0.2745], ["O", 0.1825, 0.2968, 0.4895], ["O", 0.0501, 0.0693, 0.4714], ["O", 0.0568, 0.7033, 0.0735], ["O", 0.5662, 0.9257, 0.2102], ["Y", 0.1384, 0.3253, 0.2937], ["Y", 0.7457, 0.6356, 0.3134], ["Y", 0.0474, 0.136, 0.0266], ["O", 0.2262, 0.2247, 0.9623], ["O", 0.3391, 0.2647, 0.6857], ["Y", 0.3513, 0.1854, 0.4947], ["O", 0.7199, 0.7302, 0.494], ["O", 0.875, 0.5166, 0.0775], ["Al", 0.4978, 0.5852, 0.1889], ["O", 0.3542, 0.9223, 0.8261], ["O", 0.7637, 0.9993, 0.4569], ["O", 0.9454, 0.5615, 0.5185], ["O", 0.1083, 0.4984, 0.9909], ["O", 0.5231, 0.1953, 0.1482], ["Y", 0.9978, 0.8368, 0.1939], ["Y", 0.8273, 0.4161, 0.5536], ["Y", 0.0773, 0.637, 0.3947], ["O", 0.7436, 0.1522, 0.2304], ["O", 0.2356, 0.7307, 0.9067], ["O", 0.5143, 0.8197, 0.9716], ["O", 0.442, 0.0975, 0.9307], ["Al", 0.0136, 0.564, 0.1416], ["Y", 0.929, 0.4237, 0.8805], ["Y", 0.1354, 0.9123, 0.5173], ["Y", 0.2871, 0.4098, 0.9891], ["O", 0.5226, 0.5686, 0.3535], ["O", 0.7259, 0.445, 0.3677], ["O", 0.942, 0.3047, 0.3035], ["O", 0.427, 0.5526, 0.0434], ["O", 0.5126, 0.2978, 0.3778], ["O", 0.7083, 0.3784, 0.9762], ["O", 0.8146, 0.5237, 0.7348], ["O", 0.3285, 0.4986, 0.8008], ["O", 0.9334, 0.6487, 0.2622], ["Y", 0.3304, 0.1341, 0.1177], ["Al", 0.1069, 0.6463, 0.9347], ["Al", 0.5636, 0.438, 0.4394], ["Y", 0.5747, 0.0898, 0.3279], ["O", 0.3451, 0.8339, 0.4751], ["O", 0.5709, 0.4406, 0.1612], ["O", 0.0808, 0.1064, 0.7814], ["O", 0.6322, 0.4626, 0.5864], ["O", 0.2075, 0.6039, 0.539], ["O", 0.147, 0.8219, 0.3225], ["Al", 0.7448, 0.9054, 0.8478], ["Al", 0.5087, 0.9607, 0.8972], ["O", 0.9429, 0.0188, 0.1658], ["Al", 0.4805, 0.3237, 0.2196], ["Y", 0.6596, 0.6381, 0.6733], ["Y", 0.4952, 0.3755, 0.7219], ["Y", 0.2844, 0.119, 0.8018], ["O", 0.118, 0.5089, 0.248], ["O", 0.6024, 0.9409, 0.7525], ["O", 0.4233, 0.7251, 0.213], ["O", 0.9554, 0.812, 0.4832]]}, "run_times": ["r²SCAN and HSE06 on the channel's crystal in our DFT code (4 atoms): 11 s on 16 vCPUs (Intel Xeon).", "melt, quench and vibrations of the glass with PET-MAD, 6 runs (100 atoms): 963 to 3,438 s each on 4 vCPUs (AMD EPYC, Intel Xeon).", "r²SCAN relaxation of the glass in our DFT code, 6 runs (100 atoms): 77 to 180 s each on 16 vCPUs (AMD EPYC, Intel Xeon).", "levels of the glass in our DFT code, once with HSE06 and twice with dielectric-dependent PBE0, 6 runs (100 atoms): 174 to 291 s each on 16 vCPUs (AMD EPYC, Intel Xeon).", "melt and quench of the insulator on the channel with PET-MAD, 10 runs (287 atoms): 664 to 2,624 s each on 16 vCPUs (AMD EPYC, Intel Xeon).", "r²SCAN relaxation of the stack in our DFT code, 10 runs (377 atoms): 373 to 701 s each on 16 vCPUs (AMD EPYC, Intel Xeon)."]}